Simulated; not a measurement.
{"formula": "Y6Mg23Si", "space_group": "Fm-3m", "property": "optical response and colour of a metal", "method": {"name": "r²SCAN", "program": "dft", "known_error": "In our tests on 21 metals, its reflectance near 633 nm missed the measured one by 4 percentage points in the median, but by 19 to 28 in copper, TiN and AuAl₂, and in an earlier test by 38 in VN."}, "notes": ["The spectrum is that of independent particles, without local fields or spin–orbit coupling. The free electrons' damping isn't calculated, but taken as 0.1 eV. The transitions between bands are smeared by 0.1 eV, and their lifetimes, which would smooth peaks and dips, are left out.", "A reflectance is a flat surface's at normal incidence, and the colour is that of its mirror reflection in daylight. They and ε are means over polarisations. The film is free-standing and has that mean ε, and the sunlight is AM1.5G. The sphere is far smaller than the wavelength, and a value for a range is a mean over photon energy. The dip is the lowest clear local minimum from 390 to 750 nm, and its place is only rough.", "The lowest plasmon is taken as the first energy at which ε₁ rises through zero with an ε₂ under 2, or under 5 if that zero is sharp. The strongest peak of energy loss can lie far higher. Over 8 eV ε₁ often grazes zero, so the plasmon can be many eV wide, and another zero could have counted. Its energy hasn't been tested against measurement."], "values": {"unscreened_plasma_energy_of_free_electrons_eV": 2.57, "lowest_plasmon_eV": 11.41, "interband_onset_eV": null, "reflectance_percent": {"450 nm": 72, "550 nm": 67, "633 nm": 65, "650 nm": 64}, "permittivity_at_633_nm": {"ε1": -9.4, "ε2": 23}, "dip_in_reflectance": {"wavelength_nm": 700, "reflectance_percent": 61}, "interband_ε2": {"0.5 eV": 103, "0.75 eV": 85, "1 eV": 58, "1.25 eV": 41, "1.5 eV": 21, "2 eV": 22, "3 eV": 7.6, "5 eV": 2.7}, "plasmonic_quality_−ε1/ε2_at_633_nm": 0.41, "colour_CIELAB": {"L*": 85, "a*": 0, "b*": -4, "C*": 4}, "sunlight_absorbed_by_an_opaque_piece_percent": 30, "daylight_through_a_10_nm_film_percent": 20, "absorption_of_a_small_sphere_in_water_um2_per_um3": {"400 to 700 nm": 15, "700 to 1350 nm": 4.3}, "mean_interband_ε2_from_800_to_2500_nm": 60}, "structure": {"cell": {"a": 14.296}, "sites": [["Y", "24e", 0.3006, 0, 0], ["Mg", "4a", 0, 0, 0], ["Mg", "24d", 0, 0.25, 0.25], ["Mg", "32f", 0.1213, 0.1213, 0.1213], ["Mg", "32f", 0.3312, 0.3312, 0.3312], ["Si", "4b", 0.5, 0.5, 0.5]], "relaxed_in": "r²SCAN", "starting_structure": "a guess, made by putting other elements into another crystal's structure, and relaxing or resizing it with learned potentials"}, "ground_state": {"method": "r²SCAN", "program": "dft", "energy_above_hull_meV_per_atom": 0, "magnetic_order": "none"}, "notes_on_the_results": {"notes": ["The mean ε₁ first rises through zero at 0.28 eV, but with an ε₂ of 142 that is too damped to count as a plasmon. The lowest zero that is sharp, or has little loss, is the plasmon at 11.41 eV.", "The mean ε₂ of the transitions between bands is already over 1 at 0.3 eV, the lowest energy that is looked at, so no onset is given. A clear window, in which it stays under 1 just above the plasmon, is looked for only where the plasmon lies under 5 eV.", "The absorption of a small sphere of it in water has no strong, clear peak between 0.5 and 5 eV, but rises to 192 μm² per μm³ by 5 eV. The sphere's plasmon needs ε₁ near −3.5 and a small ε₂."]}, "run_times": {"this_property": ["r²SCAN single point with independent-particle optics (30 atoms, 5×5×5 k-mesh, 384 bands, k·p interpolation between the k-points): 91 s on 16 vCPUs (Intel Xeon)."]}}